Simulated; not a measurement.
{"formula": "Sr2SnSb4", "space_group": "P-4m2", "property": "relaxed structure and formation energy", "method": {"name": "r²SCAN+rVV10", "program": "dft"}, "notes": ["A learned potential took the relaxation's first steps, and DFT finished it. No distortion of lower symmetry was looked for, except any that an order of spins or orbitals brings, so the crystal may be unstable against one.", "The values with spin–orbit coupling rest on a further run, with no atom moved. All the others leave it out.", "The hull is built from a list of measured and predicted phases of these elements, in the same method. Most of those were relaxed by a learned potential and then loosely by DFT, which in a few left the potential's cell as it was.", "A label such as Sb1 counts that element's sites, in the structure's order.", "The formation energy is relative to fcc Sr (ferromagnetic in r²SCAN+rVV10, unlike the real metal; the moments lower that metal by about 8 meV per Sr atom), grey Sn and rhombohedral Sb.", "Our list of phases has no other structure of this formula, so none was compared."], "caution": "Some of these results are doubtful; see the notes after them.", "structure": {"cell": {"a": 4.417, "c": 11.617}, "sites": [["Sr", "2g", 0, 0.5, 0.2744], ["Sn", "1a", 0, 0, 0], ["Sb", "1c", 0.5, 0.5, 0.5], ["Sb", "1d", 0, 0, 0.5], ["Sb", "2g", 0, 0.5, 0.8443]], "relaxed_in": "r²SCAN+rVV10", "before_relaxation": {"source": "a calculated one from the Alexandria database", "space_group": "P-4m2", "cell": {"a": 4.458, "c": 11.769}, "sites": [["Sr", "2g", 0, 0.5, 0.2735], ["Sn", "1a", 0, 0, 0], ["Sb", "1c", 0.5, 0.5, 0.5], ["Sb", "1d", 0, 0, 0.5], ["Sb", "2g", 0, 0.5, 0.8418]]}}, "values": {"formation_energy_eV_per_atom": -0.646, "energy_above_hull_meV_per_atom": 63, "cohesive_energy_eV_per_atom": 3.29, "band_gap_eV": 0.0, "states_at_fermi_level_per_eV_per_atom": 0.22, "unenhanced_sommerfeld_coefficient_mJ_per_K2_per_mol_of_atoms": 0.52, "density_g_per_cm3": 5.72, "volume_Å3_per_atom": 32.37, "magnetic_order": "none", "formation_energy_with_spin_orbit_eV_per_atom": -0.649, "band_gap_with_spin_orbit_eV": 0.0, "states_at_fermi_level_with_spin_orbit_per_eV_per_atom": 0.24, "dimensions_of_bonding": 3, "is_polar": false, "nearest_neighbours_Å": {"Sn–Sb": 2.85, "Sb–Sb": 3.12, "Sr–Sb": 3.41}, "neighbours": {"Sr": "8 Sb (4 at 3.41 and 4 at 3.43 Å) and 2 Sn at 3.88 Å", "Sn": "4 Sb at 2.85 Å and 4 Sr at 3.88 Å", "Sb1": "4 Sb at 3.12 Å and 4 Sr at 3.43 Å", "Sb2": "4 Sb at 3.12 Å and 4 Sr at 3.43 Å", "Sb3": "2 Sn at 2.85 Å (101° apart) and 4 Sr at 3.41 Å"}, "lowest_mixture_of_other_formulas": [{"formula": "Sr2Sb3", "space_group": "P2_1/c", "share_of_atoms": 0.476, "formation_energy_eV_per_atom": -0.97, "structure_is_from": "the Materials Project"}, {"formula": "SrSn3Sb4", "space_group": "Pnma", "share_of_atoms": 0.381, "formation_energy_eV_per_atom": -0.342, "structure_is_from": "the Materials Project"}, {"formula": "SrSb2", "space_group": "P2_1/m", "share_of_atoms": 0.143, "formation_energy_eV_per_atom": -0.818, "structure_is_from": "the Materials Project"}], "energy_above_that_mixture_meV_per_atom": 63}, "notes_on_the_results": {"notes": ["The states at the Fermi level are averaged over about 0.1 eV. Its bands overlap so little that this average may be what gives it most of them, so they and the Sommerfeld coefficient are only rough.", "No moments survive from a start with parallel spins.", "It has no gap, as the valence and conduction bands overlap, by at least 0.19 eV.", "With spin–orbit coupling it has no gap, as the valence and conduction bands overlap by at least 0.19 eV. Without it there is none, as they overlap by at least 0.19 eV. The two overlaps come from different k-points, so a change in them needn't all be the coupling's."], "on_the_method": {"known_error": "On compounds with a large volume per atom in our tests, it missed measured formation enthalpies by 0.06 eV per atom and volumes by 1.7% on average. Its competing phases and elements may have used any of our builds. Put on one zero, their energies agreed within 0.13 meV per atom in nine of ten, but about one magnetic run in fifty ended in another state."}}, "run_times": {"relaxation_and_ground_state": ["The learned potential PET-MAD, first guess at the structure, which DFT may not use (7 atoms): 11 s on 4 vCPUs (AMD EPYC).", "r²SCAN+rVV10 single point, 4 runs (7 atoms): from 18 s (128 k-points, light settings) to 38 s (128 k-points, spin-polarised, light settings) on 4 vCPUs (Intel Xeon), summing to 1.9 min.", "r²SCAN+rVV10 relaxation (7 atoms, 196 k-points, 6 steps): 12 s on 16 vCPUs (Intel Xeon).", "r²SCAN+rVV10 single point with band energies, 2 runs (7 atoms, 196 k-points): 7 s (bands at 121 k-points) and 9 s (bands at 335 k-points) on 16 vCPUs (AMD EPYC).", "r²SCAN+rVV10 single point with band energies, 2 runs (7 atoms, 196 k-points): 19 s (bands at 56 k-points) and 19 s (bands at 26 k-points) on 4 vCPUs (Intel Xeon).", "r²SCAN+rVV10 single point with density of states (7 atoms, 147 k-points, 1,176-point k-mesh for the density of states): 20 s on 16 vCPUs (Intel Xeon).", "r²SCAN+rVV10+SOC single point with density of states (7 atoms, 147 k-points, 1,176-point k-mesh for the density of states): 60 s on 16 vCPUs (AMD EPYC).", "r²SCAN+rVV10+SOC single point with band energies (7 atoms, 147 k-points, bands at 13 k-points): 20 s on 16 vCPUs (Intel Xeon).", "Together these used 45 vCPU-minutes."]}}